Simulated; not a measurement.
{"formula": "WMnRh6", "space_group": "P4/mmm", "property": "relaxed structure and formation energy", "method": {"name": "r²SCAN", "program": "dft", "known_error": "On magnetic metals in our tests, it missed measured formation enthalpies by 0.08 eV per atom and volumes by 2% on average. Its competing phases and elements may have used any of our builds. Put on one zero, their energies agreed within 0.13 meV per atom in nine of ten, but about one magnetic run in fifty ended in another state."}, "notes": ["A learned potential took the relaxation's first steps, and DFT finished it. No distortion of lower symmetry was looked for, except any that an order of spins or orbitals brings, so the crystal may be unstable against one.", "The values with spin–orbit coupling rest on a further run, with no atom moved and the spins started along c. All the others leave it out.", "The hull is built from a list of measured and predicted phases of these elements, in the same method. Most of those were relaxed by a learned potential and then loosely by DFT, which in a few left the potential's cell as it was.", "In our tests the cohesive energies of 22 transition metals missed by 0.4 eV per atom on average, and a compound carries its elements' errors in proportion.", "The states at the Fermi level are averaged over about 0.1 eV.", "A label such as Rh1 counts that element's sites, in the structure's order.", "The formation energy is relative to bcc W, antiferromagnetic δ-Mn (lower in r²SCAN than its usual form) and fcc Rh.", "Our list of phases has no other structure of this formula, so none was compared.", "r²SCAN can give a metal moments that are too large, or that the real one lacks, and can choose the wrong order."], "structure": {"cell": {"a": 5.406, "c": 3.814}, "sites": [["W", "1a", 0, 0, 0], ["Mn", "1c", 0.5, 0.5, 0], ["Rh", "2f", 0, 0.5, 0], ["Rh", "4k", 0.2466, 0.2466, 0.5]], "relaxed_in": "r²SCAN", "before_relaxation": {"source": "a calculated one from the Alexandria database", "space_group": "P4/mmm", "cell": {"a": 5.443, "c": 3.847}, "sites": [["W", "1a", 0, 0, 0], ["Mn", "1c", 0.5, 0.5, 0], ["Rh", "2f", 0, 0.5, 0], ["Rh", "4k", 0.2482, 0.2482, 0.5]]}}, "values": {"formation_energy_eV_per_atom": -0.281, "energy_above_hull_meV_per_atom": 0, "cohesive_energy_eV_per_atom": 5.76, "band_gap_eV": 0.0, "states_at_fermi_level_per_eV_per_atom": 0.67, "unenhanced_sommerfeld_coefficient_mJ_per_K2_per_mol_of_atoms": 1.58, "density_g_per_cm3": 12.76, "volume_Å3_per_atom": 13.93, "magnetic_order": "ferromagnetic", "kind_of_order_is_decided_in_this_method": true, "net_moment_μB_per_formula_unit": 3.86, "formation_energy_with_spin_orbit_eV_per_atom": -0.275, "band_gap_with_spin_orbit_eV": 0.0, "states_at_fermi_level_with_spin_orbit_per_eV_per_atom": 0.68, "dimensions_of_bonding": 3, "is_polar": false, "nearest_neighbours_Å": {"Rh–Rh": 2.67, "W–Rh": 2.68, "Mn–Rh": 2.7}, "neighbours": {"W": "12 Rh (8 at 2.68 and 4 at 2.70 Å) [cuboctahedron]", "Mn": "12 Rh (4 at 2.70 and 8 at 2.72 Å) [cuboctahedron]", "Rh1": "8 Rh at 2.70 Å, 2 W at 2.70 Å and 2 Mn at 2.70 Å [cuboctahedron]", "Rh2": "8 Rh (2 at 2.67, 4 at 2.70 and 2 at 2.74 Å), 2 W at 2.68 Å and 2 Mn at 2.72 Å [cuboctahedron]"}, "shortest_distances_of_other_pairs_Å": {"W–W": 3.81, "Mn–Mn": 3.81, "W–Mn": 3.82}, "lowest_mixture_of_other_formulas": [{"formula": "WRh5", "space_group": "Cmmm", "share_of_atoms": 0.75, "formation_energy_eV_per_atom": -0.202, "structure_is_from": "Alexandria"}, {"formula": "MnRh", "space_group": "Pm-3m", "share_of_atoms": 0.25, "formation_energy_eV_per_atom": -0.42, "structure_is_from": "the Materials Project"}], "energy_above_that_mixture_meV_per_atom": -24}, "notes_on_the_results": {"notes": ["The relaxed crystal is itself among the listed phases, one from Alexandria."]}, "run_times": {"relaxation_and_ground_state": ["The learned potential PET-OMat, first guess at the structure, which DFT may not use (8 atoms): 9 s on 4 vCPUs (AMD EPYC).", "r²SCAN single point, 7 runs (spin-polarised): from 11 s (8 atoms, 72 k-points) to 29 s (8 atoms, 896 k-points) on 4 vCPUs (AMD EPYC), summing to 2.6 min.", "r²SCAN single point, 5 runs (spin-polarised): from 12 s (16 atoms, 192 k-points, light settings) to 60 s (32 atoms, 224 k-points) on 16 vCPUs (AMD EPYC), summing to 2.5 min.", "r²SCAN relaxation, 6 runs (spin-polarised): from 10 s (8 atoms, 320 k-points, 5 steps) to 1.8 min (32 atoms, 224 k-points, 4 steps) on 16 vCPUs (AMD EPYC), summing to 4.0 min.", "r²SCAN single point with band energies (8 atoms, 896 k-points, bands at 198 k-points, spin-polarised): 16 s on 16 vCPUs (AMD EPYC).", "r²SCAN single point with density of states (8 atoms, 250 k-points, 2,000-point k-mesh for the density of states, spin-polarised): 12 s on 16 vCPUs (AMD EPYC).", "r²SCAN+SOC single point with density of states (8 atoms, 250 k-points, 2,000-point k-mesh for the density of states): 30 s on 16 vCPUs (AMD EPYC).", "Together these used 2.2 vCPU-hours."]}}